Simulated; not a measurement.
{"formula": "LaCoSb3", "space_group": "Pbcm", "property": "Mössbauer parameters", "of": {"nucleus": "121Sb"}, "method": {"name": "r²SCAN", "program": "dft", "known_error": "In our tests its isomer shifts missed 16 measured ones by 0.5 mm/s on average, and its quadrupole couplings missed 83 measured ones of various elements, three of them Sb's, by 10% in the median."}, "notes": ["The parameters are for atoms at rest. Velocities are for the γ ray of 37.13 keV. The coupling is eQVzz, for the ground level's tabulated quadrupole moment Q of −543 mb (Stone, IAEA, INDC(NDS)-0833, 2021). A site's number counts its element's sites in the structure's order.", "The hyperfine field rests on the calculated magnetic order, leaves out its orbital and dipolar parts, and isn't given as a value. At Sb in Pd₂MnSb it was 15% too large (Phys. Rev. C 13, OSTI 7362589).", "The isomer shift is against InSb, from the density at the nucleus by a straight line that is fitted to the measured shifts of 16 sites. In our tests that line put InSb itself at +0.47 mm/s, and not at zero. How well it ranks similar crystals hasn't been tested.", "Spin–orbit coupling is left out, which can move the gradients at and beside Sb. In our tests it moved some heavy elements' by next to nothing, and Bi's in Bi₂Se₃ by over half.", "The gradients are those of the magnetic state, whose order, uneven filling of the orbitals or slight distortion can give a site a gradient or an asymmetry that the structure's symmetry forbids.", "Where the asymmetry is near 1, the signs and Vzz's axis say little.", "The remaining notes are on the crystal's structure and ground state.", "r²SCAN puts the magnetic metals Cr, Fe and Co too low in energy beside many of their compounds, so one that has been made can seem unstable, most of all where that element is among its competing phases.", "r²SCAN can give a metal moments that are too large, or that the real one lacks, and can choose the wrong order."], "caution": "The crystal's structure or ground state is in some doubt; see the notes after the results.", "values": {"sites": {"Sb1": {"isomer_shift_mm_per_s": -0.46, "quadrupole_coupling_mm_per_s": 2.03, "Vzz_1e21_V_per_m2": -4.63, "asymmetry": 0.81, "Vzz_axis": "at 33° to its shortest bond (to Co)", "contact_hyperfine_field_T": null}, "Sb2": {"isomer_shift_mm_per_s": 0.75, "quadrupole_coupling_mm_per_s": -8.64, "Vzz_1e21_V_per_m2": 19.7, "asymmetry": 0.56, "Vzz_axis": "along a", "contact_hyperfine_field_T": null}, "Sb3": {"isomer_shift_mm_per_s": 0.7, "quadrupole_coupling_mm_per_s": -9.34, "Vzz_1e21_V_per_m2": 21.3, "asymmetry": 0.19, "Vzz_axis": "at 87° to its shortest bond (to Co)", "contact_hyperfine_field_T": null}, "Sb4": {"isomer_shift_mm_per_s": -0.41, "quadrupole_coupling_mm_per_s": 9.41, "Vzz_1e21_V_per_m2": -21.5, "asymmetry": 0.56, "Vzz_axis": "at 36° to its shortest bond (to Co)", "contact_hyperfine_field_T": null}, "Sb5": {"isomer_shift_mm_per_s": -1.02, "quadrupole_coupling_mm_per_s": 17.31, "Vzz_1e21_V_per_m2": -39.5, "asymmetry": 0.04, "Vzz_axis": "along a", "contact_hyperfine_field_T": null}}, "mean_isomer_shift_mm_per_s": -0.24}, "structure": {"cell": {"a": 13.118, "b": 6.188, "c": 12.189}, "sites": [["La", "4c", 0.2013, 0.25, 0], ["La", "4d", 0.1966, 0.7266, 0.25], ["Co", "8e", 0.406, 0.5424, 0.6378], ["Sb", "4c", 0.4733, 0.25, 0], ["Sb", "4c", 0.7125, 0.25, 0], ["Sb", "4d", 0.2938, 0.2287, 0.25], ["Sb", "4d", 0.444, 0.6083, 0.25], ["Sb", "8e", 0.0021, 0.5114, 0.6237]], "relaxed_in": "r²SCAN", "starting_structure": "a calculated one from the Materials Project"}, "ground_state": {"method": "r²SCAN", "program": "dft", "energy_above_hull_meV_per_atom": 59, "magnetic_order": "ferromagnetic", "kind_of_order_is_decided_in_this_method": false}, "notes_on_the_results": {"notes": ["At Sb1 the calculation gives a contact hyperfine field of +41.4 T, counted as positive along the crystal's net spin moment.", "At Sb2 the calculation gives a contact hyperfine field of +0.1 T, counted as positive along the crystal's net spin moment.", "At Sb3 the calculation gives a contact hyperfine field of −0.9 T, counted as positive along the crystal's net spin moment.", "At Sb4 the calculation gives a contact hyperfine field of +18.8 T, counted as positive along the crystal's net spin moment.", "At Sb5 the calculation gives a contact hyperfine field of −0.7 T, counted as positive along the crystal's net spin moment.", "By Löwdin's projections, Sb3's valence shell holds 1.60 s and 3.66 p electrons, of which the p orbital along the axis of Vzz holds 1.09 electrons, and the two across it 1.29 each on average; Sb4's valence shell holds 1.69 s and 3.33 p electrons, of which the p orbital along the axis of Vzz holds 1.24 electrons, and the two across it 1.04 each on average; Sb5's valence shell holds 1.65 s and 3.40 p electrons, of which the p orbital along the axis of Vzz holds 1.40 electrons, and the two across it 1.00 each on average. These counts move charge from anions to cations, so they compare only between sites with like neighbours, and to about 0.03 electron. In our tests such counts followed large changes of a gradient, but not always those of about 10%. In a few test crystals an s electron was worth about −19 mm/s of shift, and a p electron +1.", "The remaining notes are on the crystal's structure and ground state.", "The magnetic order is undecided, since the lowest states are too close to rank with confidence."]}, "run_times": {"this_property": ["r²SCAN single point with electric field gradients, 2 runs (40 atoms, spin-polarised): 3.4 min (60 k-points) and 5.9 min (108 k-points) on 16 vCPUs (AMD EPYC).", "r²SCAN single point (40 atoms, 96 k-points, spin-polarised): 6.6 min on 16 vCPUs (AMD EPYC).", "Together these used 4.2 vCPU-hours."]}}